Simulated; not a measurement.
{"formula": "Cs2PbNpS4", "space_group": "P2/m", "property": "band gap", "method": {"name": "HSE06, without phonons or spin–orbit coupling", "program": "dft", "known_error": "We have no test on such magnets, and in our tests on four magnetic dioxides of actinides HSE06 missed the measured gap by 0.3 eV on average."}, "notes": ["Whether the gap is direct is judged in the zone of the magnetic cell, which is twice as large as the crystal's primitive cell and folds its bands.", "Spin–orbit coupling, which is left out, splits a partly filled f shell, and may change this gap markedly.", "The remaining notes are on the crystal's structure and ground state.", "A partly filled 5f shell has several states in r²SCAN, and a calculation can end in one that is up to 0.1 eV per atom above the lowest, with another gap and another ranking of the magnetic orders.", "The ground state's moments on neptunium are the spins alone, without the orbital moments that spin–orbit coupling brings. The real moments on neptunium, and their order, may be quite different, or they may vanish.", "r²SCAN puts the filled 5f levels of neptunium too high and the empty ones too low, so the real gap may be much wider than r²SCAN's.", "r²SCAN+rVV10 can choose the wrong magnetic order, or give one to a crystal that really has none."], "structure": {"cell": {"a": 7.36, "b": 4.182, "c": 8.291, "beta": 106.47}, "sites": [["Cs", "1a", 0, 0, 0], ["Cs", "1e", 0.5, 0.5, 0], ["Pb", "1f", 0, 0.5, 0.5], ["Np", "1g", 0.5, 0, 0.5], ["S", "2m", 0.2594, 0, 0.6876], ["S", "2n", 0.2923, 0.5, 0.3165]], "relaxed_in": "r²SCAN+rVV10", "starting_structure": "a calculated one from the Alexandria database"}, "values": {"band_gap_eV": 1.81, "gap_type": "indirect", "least_direct_gap_eV": 1.91, "band_gap_with_spin_orbit_eV": null}, "ground_state": {"method": "r²SCAN+rVV10", "program": "dft", "energy_above_hull_meV_per_atom": 0, "band_gap_eV": 1.0, "band_gap_with_spin_orbit_eV": 0.95, "magnetic_order": "antiferromagnetic"}, "notes_on_the_results": {"notes": ["HSE06 with spin–orbit coupling isn't set up here for magnets. The change that the coupling makes in r²SCAN+rVV10 would leave a gap of 1.76 eV, but what it does to this partly filled shell there needn't hold in HSE06."]}, "run_times": {"this_property": ["HSE06 single point with band energies, 2 runs (16 atoms, 18 k-points, bands at 9 k-points, spin-polarised): 14 to 15 min each on 16 vCPUs (Intel Xeon).", "PBEsol+U single point, 2 runs (16 atoms, 6 k-points, spin-polarised): 14 to 24 s each on 4 vCPUs (Intel Xeon).", "PBEsol+U search for the lowest filling of the orbitals (16 atoms, 6 k-points, spin-polarised, light settings): 2.4 min on 4 vCPUs (Intel Xeon).", "Together these used 8.1 vCPU-hours."]}}